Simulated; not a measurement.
{"formula": "AgIn2", "space_group": "Fm-3m", "property": "orbital make-up of the electronic states", "method": {"name": "r²SCAN, with Löwdin's projections of the states", "program": "our DFT code", "known_error": "In our tests on 61 crystals, our DFT code and VASP agreed within 0.05 eV on a centre and 1 point on a share nine times in ten, but another choice of orbitals often changes a share by 10 to 60% of itself, and typically moves a centre by 0.1 eV, or by 0.3 for an early metal's d and 0.7 for a metal's p."}, "notes": ["Our DFT code projects the states on free atoms' orbitals, made orthogonal by Löwdin's method, and our own script averages over energy, so counts and shares are approximate.", "A shell's centre is the mean energy of the middle 80% of its filled states, over all its element's atoms, and its marks are the means around their 10% and 90% points. Its count includes its share of the bonds, so a formally empty shell has one too.", "Energies are from the Fermi level, and states are counted down to −12 eV, or −17 for In 5s and In 5p. A shell may have gaps between its marks, so its centre is a mean and needn't be a level. Weight in a distant band can pull a mark far out, and the centre too.", "Densities of states are of both spins, and are converged to about 5%, except beside narrow peaks and in dips. Those at the Fermi level are averaged over about 0.1 eV, so beside a steep edge they take in its tail.", "The rest of the states lies in shells that aren't named, such as most elements' outer s, or in no orbital, as between the atoms. Most metals' empty p shells aren't projected on, so their neighbours' counts and shares take in part of that weight.", "These states are calculated without spin–orbit coupling, which would split In 5p."], "values": {"filled_shells": {"Ag 4d": {"electrons_per_atom": 9.7, "centre_eV": -5.56, "lower_mark_eV": -6.3, "upper_mark_eV": -4.7}, "In 5s": {"electrons_per_atom": 1.3, "centre_eV": -5.34, "lower_mark_eV": -8.2, "upper_mark_eV": -1.3}, "In 5p": {"electrons_per_atom": 2.0, "centre_eV": -3.16, "lower_mark_eV": -7.1, "upper_mark_eV": -0.5}}, "states_at_the_fermi_level_per_eV_per_atom": 0.34, "mean_states_per_eV_per_atom_in_ranges_from_the_fermi_level": {"−1.5 to 0 eV": 0.38, "−0.3 to 0 eV": 0.35, "0 to 0.3 eV": 0.35, "0 to 1.5 eV": 0.34}, "shares_at_the_fermi_level_percent": {"In 5p": 70, "In 5s": 18, "Ag 4d": 5, "the rest": 7}, "states_at_the_fermi_level_per_eV_per_atom_of_its_element": {"Ag 4d": 0.05, "In 5s": 0.095, "In 5p": 0.36}}, "structure": {"cell": {"a": 6.616}, "sites": [["Ag", "4a", 0, 0, 0], ["In", "8c", 0.25, 0.25, 0.25]], "relaxed_in": "r²SCAN", "starting_structure": "a calculated one from the Alexandria database"}, "ground_state": {"method": "r²SCAN", "program": "our DFT code", "energy_above_hull_meV_per_atom": 0, "magnetic_order": "none"}, "notes_on_the_results": {"notes": ["Within 1.5 eV of the Fermi level the density of states, per eV and atom and averaged over about 0.1 eV, is highest (0.43) at the lower end of that range. Within 1.5 eV of the Fermi level it is lowest (0.33) at +1.25 eV."]}, "run_times": {"this_property": ["Our DFT code, r²SCAN single point with density of states (3 atoms, 9×9×9 k-mesh, 17×17×17 k-mesh for the density of states): 13 s on 4 vCPUs (Intel Xeon)."]}}